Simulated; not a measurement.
{"formula": "Li2MnHf2Se6", "space_group": "C2/m", "property": "refractive index and optical absorption", "method": {"name": "r²SCAN by independent particles, moved to HSE06's gap, without excitons, local fields, phonons or spin–orbit coupling", "program": "dft", "known_error": "We have no test on magnets, and in our tests on 54 other crystals with direct gaps over 1.2 eV, it missed the refractive index measured below the gap by 3% on average."}, "notes": ["In a magnet one shift for all transitions is crude, and those within an ion's own shell, which colour many such crystals, are missing.", "The onsets share the error of HSE06's gap. In our tests on eight chalcogenides of divalent manganese, HSE06 missed the measured gap by 0.3 eV on average, and was about 1 eV too narrow in the one oxide.", "The remaining notes are on the crystal's structure and ground state.", "r²SCAN can choose the wrong magnetic order, or give one to a crystal that really has none."], "caution": "Some of these results are doubtful; see the notes after them.", "values": {"refractive_index_at_long_wavelengths": 2.76, "electronic_permittivity": 7.61, "refractive_index_at_589_nm": 3.23, "refractive_index_at_589_nm_by_polarisation": {"perpendicular to the ab plane": 2.78, "at 7° from a": 3.33, "at 7° from b": 3.52}, "birefringence_at_long_wavelengths": 0.319, "birefringence_at_589_nm": 0.742, "abbe_number": null, "onset_of_direct_absorption_at_1_per_μm_eV": 2.0, "onset_above_band_gap_eV": 0.24, "onset_of_direct_absorption_at_10_per_μm_eV": 2.45, "direct_absorption_at_589_nm_per_μm": 2.0, "efficiency_of_an_ideal_solar_cell_0.5_μm_thick_by_direct_absorption_percent": 19.8}, "structure": {"cell": {"a": 6.575, "b": 11.53, "c": 6.821, "beta": 108.74}, "sites": [["Li", "4g", 0, 0.1675, 0], ["Mn", "2c", 0, 0, 0.5], ["Hf", "4h", 0, 0.3339, 0.5], ["Se", "4i", 0.2569, 0, 0.2631], ["Se", "8j", 0.2488, 0.1713, 0.7392]], "relaxed_in": "r²SCAN", "starting_structure": "a calculated one from the Alexandria database"}, "ground_state": {"method": "r²SCAN", "program": "dft", "energy_above_hull_meV_per_atom": 15, "magnetic_order": "antiferromagnetic"}, "notes_on_the_results": {"notes": ["Every transition is moved up by 0.59 eV, which makes the least direct gap 1.80 eV, as in HSE06. The band gap in HSE06 is 1.76 eV, and without phonons nothing is absorbed between the two.", "The transition across r²SCAN's least direct gap is forbidden or nearly so: its Kane energy 2|p|²/m is under 0.01 eV. The first transition at that point whose mean Kane energy is 1 eV or more lies 1.75 eV higher.", "Some polarisation reaches 1 per μm at 1.95 eV, and at 2.23 eV all of them do, a spread of 0.28 eV. The first polarisation lies at 16° from b and the last nearly perpendicular to the ab plane, 87° apart.", "Up to 9 eV, the mean ε₂, smoothed by 0.1 eV, has peaks of 11 at 3.6 eV and 8.7 at 6.7 eV.", "Light of 589 nm lies above the direct gap, so the index there is the real part of a complex one, which we haven't tested and which can change fast with the wavelength. The mean index rises by 0.2760 from 656 to 486 nm, for an Abbe number of 8.1, which doesn't count, since the crystal absorbs at or near those wavelengths.", "Sunlight (AM1.5G) offers 20.7 mA/cm² above the band gap of 1.76 eV, of which a film 500 nm thick on a mirror, with no reflection at its front, absorbs 14.8. With only the radiative loss of a perfect absorber with that gap, a film's efficiency would be 19.8%.", "The remaining notes are on the crystal's structure and ground state.", "Without a U, the gap in r²SCAN of a compound with moments on an open d shell can be several times too narrow."]}, "run_times": {"this_property": ["HSE06 single point with band energies (22 atoms, 18 k-points, bands at 6 k-points, spin-polarised): 2.3 min on 32 vCPUs (Intel Xeon).", "r²SCAN single point with independent-particle optics (22 atoms, 90 k-points, 291 bands, k·p interpolation between the k-points, spin-polarised): 6.3 min on 16 vCPUs (Intel Xeon).", "r²SCAN single point with independent-particle optics (22 atoms, 90 k-points, 1 k-point for the optics, 62 empty bands, spin-polarised): 4.1 min on 16 vCPUs (Intel Xeon).", "Together these used 4.0 vCPU-hours."]}}